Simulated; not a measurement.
{"formula": "Y8PtSb3Te4", "space_group": "R-3m", "property": "Mössbauer parameters", "of": {"nucleus": "121Sb"}, "method": {"name": "r²SCAN+rVV10", "program": "dft", "known_error": "In our tests its isomer shifts missed 16 measured ones by 0.5 mm/s on average, and its quadrupole couplings missed 83 measured ones of various elements, three of them Sb's, by 10% in the median."}, "notes": ["The parameters are for atoms at rest. Velocities are for the γ ray of 37.13 keV. The coupling is eQVzz, for the ground level's tabulated quadrupole moment Q of −543 mb (Stone, IAEA, INDC(NDS)-0833, 2021).", "The hyperfine field rests on the calculated magnetic order, leaves out its orbital and dipolar parts, and isn't given as a value. At Sb in Pd₂MnSb it was 15% too large (Phys. Rev. C 13, OSTI 7362589).", "The isomer shift is against InSb, from the density at the nucleus by a straight line that is fitted to the measured shifts of 16 sites. In our tests that line put InSb itself at +0.47 mm/s, and not at zero. How well it ranks similar crystals hasn't been tested.", "Spin–orbit coupling is left out, which can move the gradients at and beside Pt, Sb and Te. In our tests it moved some heavy elements' by next to nothing, and Bi's in Bi₂Se₃ by over half.", "The gradients are those of the magnetic state, whose order, uneven filling of the orbitals or slight distortion can give a site a gradient or an asymmetry that the structure's symmetry forbids."], "caution": "The crystal's structure or ground state is in some doubt; see the notes after the results.", "structure": {"cell": {"a": 8.663, "c": 21.413}, "sites": [["Y", "6c", 0, 0, 0.254], ["Y", "18h", 0.1562, 0.8438, 0.0753], ["Pt", "3a", 0, 0, 0], ["Sb", "9e", 0.5, 0, 0], ["Te", "3b", 0, 0, 0.5], ["Te", "9d", 0.5, 0, 0.5]], "relaxed_in": "r²SCAN+rVV10", "starting_structure": "a calculated one from the Alexandria database"}, "values": {"sites": {"Sb": {"isomer_shift_mm_per_s": 1.59, "quadrupole_coupling_mm_per_s": -0.79, "Vzz_1e21_V_per_m2": 1.81, "asymmetry": 0.26, "Vzz_axis": "at 31° to its shortest bond (to Y)", "contact_hyperfine_field_T": null}}}, "ground_state": {"method": "r²SCAN+rVV10", "program": "dft", "energy_above_hull_meV_per_atom": 37, "magnetic_order": "ferromagnetic", "kind_of_order_is_decided_in_this_method": false}, "notes_on_the_results": {"notes": ["At Sb the calculation gives a contact hyperfine field of +2.5 T, counted as positive along the crystal's net spin moment.", "By Löwdin's projections, Sb's valence shell holds 1.50 s and 4.03 p electrons, of which the p orbital along the axis of Vzz holds 1.34 electrons, and the two across it 1.34 each on average. These counts move charge from anions to cations, so they compare only between sites with like neighbours, and to about 0.03 electron. In our tests an imbalance of under 0.2 electron followed the gradient poorly. In a few test crystals an s electron was worth about −19 mm/s of shift, and a p electron +1.", "The remaining notes are on the crystal's structure and ground state.", "The magnetic order is undecided, since a rougher run with opposed spins, which are slight within the atomic spheres, ended near or below parallel spins and wasn't followed up. DFT often gives a metal weak moments that the real one lacks, so this one's may not be real.", "Spin–orbit coupling takes the ground state's density of states at the Fermi level from 0.36 to 0.48 per eV per atom."]}, "run_times": {"this_property": ["r²SCAN+rVV10 single point with electric field gradients, 2 runs (16 atoms, spin-polarised): 65 s (6×6×6 k-mesh) and 2.1 min (432 k-points) on 16 vCPUs (Intel Xeon).", "r²SCAN+rVV10 single point (16 atoms, 8×8×8 k-mesh, spin-polarised): 2.9 min on 16 vCPUs (Intel Xeon).", "Together these used 97 vCPU-minutes."]}}